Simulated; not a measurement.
{"formula": "BaSrMo2O8", "space_group": "I-4m2", "property": "lattice thermal conductivity", "of": {"temperature_K": 600}, "method": {"name": "the phonons' Boltzmann equation with three-phonon, four-phonon and isotope scattering, and wave-like tunnelling between branches, on forces from r²SCAN", "program": "The DFT code, phono3py 4.13 and FourPhonon 1.3, with our own scripts for the force constants", "known_error": "In our tests near 300 K, some in PBEsol, crystals that were too anharmonic for this method or had imaginary modes came out at 0.3 to 4 times the measured value."}, "notes": ["Ba and Sr are ordered here on sites with like surroundings, over which a real sample may mix them at random. The conductivity is the ordered model's. Scattering by disorder is left out, so the disordered alloy's may be several times lower, above all where it mixes unlike masses.", "An element's sites are numbered in the order in which the structure lists them.", "Wavevectors q are in the reciprocal axes of the conventional cell.", "The remaining notes are on the crystal's structure and ground state.", "In a wide-gap oxide of Ti, V, Nb, Ta, Mo or W, the gap in r²SCAN is typically 0 to 15% below the measured edge of absorption, by our tests."], "caution": "Some of these results are doubtful; see the notes after them.", "structure": {"cell": {"a": 7.859, "c": 6.988}, "sites": [["Ba", "2a", 0, 0, 0], ["Sr", "2c", 0, 0.5, 0.25], ["Mo", "2b", 0, 0, 0.5], ["Mo", "2d", 0, 0.5, 0.75], ["O", "8i", 0.18, 0, 0.6526], ["O", "8i", 0.3255, 0, 0.0907]], "relaxed_in": "r²SCAN", "starting_structure": "a calculated one from the Alexandria database"}, "values": {"conductivity_W_per_m_K": null}, "ground_state": {"method": "r²SCAN", "program": "dft", "energy_above_hull_meV_per_atom": 50, "magnetic_order": "none"}, "notes_on_the_results": {"notes": ["The conductivity isn't settled, since the calculation gives its phonons a mean width of 25.6% of their frequencies, counting none as over 100%, which is too wide for the method, whose limit is 8%. That width may be the method's error, since the crystal has stiff bonds, with phonons up to 937 cm⁻¹, and where such bonds swing, as in a molecular ion, this method can overstate four-phonon scattering. Without four-phonon scattering, whose calculated rates are unsure once they are so high, the mean width would be 6.3%. The fitted force constants give no imaginary phonon.", "The solution itself came to 0.93 W/(m K), as a mean over directions. That and the figures below may be far off, and count as no values. In our tests, crystals that were too anharmonic mostly came out at 0.4 to 0.9 times their measured conductivities, but CuI at 4 times. The force constants were fitted to the forces in 118 randomly displaced supercells, with Born charges found by perturbation theory with r²SCAN.", "By direction, the solution came to 0.90 W/(m K) in the plane of a and b, and 1.00 along c.", "The heat capacity is 2.11 MJ/(m³ K). In displacements as large as classical thermal motion's, the cubic forces are 21% of the harmonic ones. The strongest bonds set that figure, which says little of a loosely held atom. Over all the modes, most of which carry little heat, the phonons' widths are on average 25.6% of their frequencies, and would be 6.3% without four-phonon scattering. Four-phonon collisions make 44% of the scattering of those that carry the heat.", "Half of the heat is carried by phonons below 37 cm⁻¹, and nine tenths below 146, in a spectrum that reaches 937 and whose widest gap runs from 408 to 818. Half is carried by free paths of over 4.5 nm, in modes that hold 0.92% of the heat capacity. Half is carried by phonons that are faster than 3.0 km/s, and half by those that live longer than 1.5 ps. These medians follow whichever modes still carry the heat, so more scattering can raise them.", "By frequency, in steps of 50 cm⁻¹ from zero, the shares of the heat are 69, 16, 5, 2, 0, 1 and 2%, with 4% above 350. By branch, counted from the lowest at each wavevector, the first 6 carry 34, 32, 10, 2, 2 and 5%, and the other 30 together 16%.", "These are the 8 modes with the largest shares of the heat on this mesh of 686 wavevectors, each with its number of equivalent wavevectors, its frequency, speed and lifetime, and their joint share: branch 2 at q = (1/7, 0, 0), ×4, 12 cm⁻¹, 2.0 km/s, 33 ps, 6.2%; branch 3 at q = (1/7, 0, 0), ×4, 31 cm⁻¹, 4.8 km/s, 3.8 ps, 4.0%; branch 2 at q = (1/7, 0, 1/7), ×8, 29 cm⁻¹, 3.3 km/s, 3.5 ps, 3.1%; branch 1 at q = (3/7, 1/7, 0), ×8, 32 cm⁻¹, 4.2 km/s, 2.7 ps, 2.7%; branch 2 at q = (2/7, 1/7, 0), ×8, 31 cm⁻¹, 4.3 km/s, 2.3 ps, 2.6%; branch 1 at q = (4/7, 1/7, 1/7), ×16, 36 cm⁻¹, 3.8 km/s, 1.6 ps, 2.6%; branch 1 at q = (2/7, 1/7, 1/7), ×16, 32 cm⁻¹, 3.4 km/s, 1.7 ps, 2.4%; branch 1 at q = (3/7, 1/7, 1/7), ×16, 35 cm⁻¹, 3.7 km/s, 1.5 ps, 2.4%. The modes nearest Γ also stand for the longer waves that the mesh misses, so their shares, and those of the lowest frequencies, depend on the mesh. The four-phonon rates are sampled at random, so the lifetime and share of a mode that is scattered mostly that way can be far off.", "It would be 66% higher without four-phonon scattering, the same with one isotope of each element, and the same by relaxation times. Tunnelling between modes gives 53% of it, or 0.50 W/(m K), which is left out of the shares of the heat above. Our own correction for the longest sound waves, which phono3py's mesh samples poorly, gives 5% of the conductivity. In grains of 100 nm, whose walls scatter every phonon, it is 0.89 W/(m K), or 96% as much. That includes 0.50 W/(m K) of tunnelling, which was calculated again with the walls' scattering added to the modes' widths. Of the heat in those grains, tunnelling aside, half is carried below 39 cm⁻¹ and nine tenths below 153, and the lowest three branches carry 74%. With tunnelling, the conductivity within such a grain is 0.85 W/(m K) along a, 0.85 along b and 0.97 along c. Tunnelling isn't calculated again for the mean values without four-phonon scattering and with one isotope of each element, but is held at 0.50 W/(m K).", "By the fitted force constants, the lowest optical mode at Γ is 47 cm⁻¹, moving the atoms mostly perpendicular to c, with 100% of its kinetic energy on O (78% on O2 and 22% on O1); and the lowest mode of the waves that double the cell, at the zone-boundary point q = (0, 0, 1), is 19 cm⁻¹, moving the atoms mostly perpendicular to c, with 33% of its kinetic energy on Mo (22% on Mo2 and 11% on Mo1), 31% on Ba, 21% on O (13% on O2) and 15% on Sr. Under 40 cm⁻¹ the fit can be off by tens of cm⁻¹, and can hide a weak instability. A mode can be low because its atoms are heavy, so these shares needn't show which atom is held most loosely.", "At 600 K its phonons are strongly damped. Heat then also shifts their frequencies, which is left out, and can change the value by a third or more. The widths and the four-phonon share may be too high, and the conductivity too low, since the crystal has stiff bonds, with phonons up to 937 cm⁻¹, and where such bonds swing, as in a molecular ion, this method can overstate four-phonon scattering.", "A separate calculation of its harmonic spectrum, by frozen waves, found no imaginary mode at its own wavevectors."]}, "run_times": {"this_property": ["Drawing of randomly displaced supercells: 1 s on 4 vCPUs (AMD EPYC).", "r²SCAN single point, 60 runs: from 5 s (60 atoms, 4 k-points) to 18 s (60 atoms, 9 k-points) on 16 vCPUs (AMD EPYC), summing to 9.5 min.", "r²SCAN single point, 62 runs: from 10 s (48 atoms, 2 k-points) to 19 s (36 atoms, 2×2×2 k-mesh) on 4 vCPUs (AMD EPYC), summing to 15 min.", "r²SCAN DFPT permittivity and Born charges with their ground state (12 atoms, 45 k-points, further k-points of its own for the field's response): 19 s on 4 vCPUs (AMD EPYC).", "phono3py and FourPhonon, phonon Boltzmann transport with three-phonon scattering and randomly sampled four-phonon processes, after a fit of force constants to given forces (12 atoms, 686 three-phonon q-points): 4.1 min on 16 vCPUs (AMD EPYC).", "Together these used 4.6 vCPU-hours."]}}